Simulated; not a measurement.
{"formula": "HfZn2Ga", "space_group": "P4/mmm", "property": "relaxed structure and formation energy", "method": {"name": "r²SCAN", "program": "dft", "known_error": "On alloys and other crystals with few anions or none in our tests, it missed measured formation enthalpies by 0.05 eV per atom and volumes by 1.5% on average. Its competing phases and elements may have used one too. Put on one zero, their energies agreed within 0.13 meV per atom in nine of ten, but about one magnetic run in fifty ended in another state."}, "notes": ["A learned potential took the relaxation's first steps, and DFT finished it. No distortion of lower symmetry was looked for, except any that an order of spins or orbitals brings, so the crystal may be unstable against one.", "The values with spin–orbit coupling rest on a further run, with no atom moved. All the others leave it out.", "The hull is built from a list of measured and predicted phases of these elements, in the same method. Most of those were relaxed by a learned potential and then loosely by DFT, which in a few left the potential's cell as it was.", "In our tests the cohesive energies of 22 transition metals missed by 0.4 eV per atom on average, and a compound carries its elements' errors in proportion.", "The states at the Fermi level are averaged over about 0.1 eV.", "The formation energy is relative to hcp Hf, hcp Zn and α-Ga.", "Our list of phases has no other structure of this formula, so none was compared.", "The relaxed crystal is itself among the listed phases, one from the Materials Project."], "structure": {"cell": {"a": 3.957, "c": 4.084}, "sites": [["Hf", "1a", 0, 0, 0], ["Zn", "2e", 0, 0.5, 0.5], ["Ga", "1c", 0.5, 0.5, 0]], "relaxed_in": "r²SCAN", "before_relaxation": {"source": "a calculated one from the Materials Project", "space_group": "P4/mmm", "cell": {"a": 3.955, "c": 4.081}, "sites": [["Hf", "1a", 0, 0, 0], ["Zn", "2e", 0, 0.5, 0.5], ["Ga", "1c", 0.5, 0.5, 0]]}}, "values": {"formation_energy_eV_per_atom": -0.385, "energy_above_hull_meV_per_atom": 0, "cohesive_energy_eV_per_atom": 3.42, "band_gap_eV": 0.0, "states_at_fermi_level_per_eV_per_atom": 0.26, "unenhanced_sommerfeld_coefficient_mJ_per_K2_per_mol_of_atoms": 0.62, "density_g_per_cm3": 9.84, "volume_Å3_per_atom": 15.99, "magnetic_order": "none", "formation_energy_with_spin_orbit_eV_per_atom": -0.383, "band_gap_with_spin_orbit_eV": 0.0, "states_at_fermi_level_with_spin_orbit_per_eV_per_atom": 0.26, "dimensions_of_bonding": 3, "is_polar": false, "nearest_neighbours_Å": {"Hf–Ga": 2.8, "Zn–Zn": 2.8}, "neighbours": {"Hf": "4 Ga at 2.80 Å and 8 Zn at 2.84 Å [cuboctahedron]", "Zn": "4 Zn at 2.80 Å, 4 Hf at 2.84 Å and 4 Ga at 2.84 Å [cuboctahedron]", "Ga": "4 Hf at 2.80 Å and 8 Zn at 2.84 Å [cuboctahedron]"}, "shortest_distances_of_other_pairs_Å": {"Hf–Hf": 3.96, "Ga–Ga": 3.96}, "lowest_mixture_of_other_formulas": [{"formula": "Hf2Zn3Ga3", "space_group": "Pmmm", "share_of_atoms": 0.667, "formation_energy_eV_per_atom": -0.419, "structure_is_by_analogy": true}, {"formula": "Hf6Zn23", "space_group": "Fm-3m", "share_of_atoms": 0.22, "formation_energy_eV_per_atom": -0.219, "structure_is_from": "Alexandria"}, {"formula": "HfZn2", "space_group": "Fd-3m", "share_of_atoms": 0.114, "formation_energy_eV_per_atom": -0.288, "structure_is_from": "the Materials Project"}], "energy_above_that_mixture_meV_per_atom": -25}, "notes_on_the_results": {"notes": ["No lower state came from starting with parallel spins."]}, "run_times": {"relaxation_and_ground_state": ["The learned potential PET-MAD, first guess at the structure, which DFT may not use (4 atoms): 13 s on 4 vCPUs (AMD EPYC).", "r²SCAN single point, 4 runs (4 atoms): from 8 s (490 k-points, light settings) to 15 s (490 k-points, spin-polarised, light settings) on 4 vCPUs (AMD EPYC), summing to 43 s.", "r²SCAN relaxation (4 atoms, 588 k-points, 4 steps): 12 s on 4 vCPUs (AMD EPYC).", "r²SCAN relaxation (4 atoms, 3,168 k-points, 4 steps): 14 s on 16 vCPUs (AMD EPYC).", "r²SCAN single point with band energies (4 atoms, 686 k-points, bands at 292 k-points): 19 s on 4 vCPUs (AMD EPYC).", "r²SCAN single point with density of states (4 atoms, 2,662 k-points): 18 s on 4 vCPUs (AMD EPYC).", "r²SCAN+SOC single point with density of states (4 atoms, 2,662 k-points): 18 s on 16 vCPUs (AMD EPYC).", "Together these used 16 vCPU-minutes."]}}